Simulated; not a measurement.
{"formula": "Ni2Cu8Zn", "space_group": "C2/m", "property": "optical response and colour of a metal", "method": {"name": "r²SCAN", "program": "dft", "known_error": "In our tests on 21 metals, its reflectance near 633 nm missed the measured one by 4 percentage points in the median, but by 19 to 28 in copper, TiN and AuAl₂, and in an earlier test by 38 in VN."}, "notes": ["The spectrum is that of independent particles, without local fields or spin–orbit coupling. The free electrons' damping isn't calculated, but taken as 0.1 eV. The transitions between bands are smeared by 0.1 eV, and their lifetimes, which would smooth peaks and dips, are left out.", "A reflectance is a flat surface's at normal incidence, and the colour is that of its mirror reflection in daylight. They and ε are means over polarisations. The film is free-standing and has that mean ε, and the sunlight is AM1.5G. The sphere is far smaller than the wavelength, and a value for a range is a mean over photon energy.", "r²SCAN puts the filled d bands of Cu too high, so any transitions from them begin too low, in a true metal by some tenths of an eV.", "The lowest plasmon is taken as the first energy at which ε₁ rises through zero with an ε₂ under 2, or under 5 if that zero is sharp. The strongest peak of energy loss can lie far higher. Over 8 eV ε₁ often grazes zero, so the plasmon can be many eV wide, and another zero could have counted. Its energy hasn't been tested against measurement."], "values": {"unscreened_plasma_energy_of_free_electrons_eV": 6.77, "least_unscreened_plasma_energy_over_polarisations_eV": 6.43, "polarisation_of_plasmon_and_onset": "none, as they are those of the mean ε", "lowest_plasmon_eV": 10.67, "interband_onset_eV": null, "reflectance_percent": {"450 nm": 59, "550 nm": 63, "633 nm": 66, "650 nm": 66}, "permittivity_at_633_nm": {"ε1": -11, "ε2": 16}, "interband_ε2": {"0.5 eV": 29, "0.75 eV": 13, "1 eV": 16, "1.25 eV": 18, "1.5 eV": 19, "2 eV": 15, "3 eV": 9.0, "5 eV": 7.9}, "plasmonic_quality_−ε1/ε2_at_633_nm": 0.65, "colour_CIELAB": {"L*": 84, "a*": 0, "b*": 4, "C*": 4}, "sunlight_absorbed_by_an_opaque_piece_percent": 29, "daylight_through_a_10_nm_film_percent": 27, "width_of_hyperbolic_range_eV": 0.0, "absorption_of_a_small_sphere_in_water_um2_per_um3": {"400 to 700 nm": 20, "700 to 1350 nm": 4.6}, "mean_interband_ε2_from_800_to_2500_nm": 17}, "structure": {"cell": {"a": 12.867, "b": 3.564, "c": 5.654, "beta": 105.55}, "sites": [["Ni", "4i", 0.364, 0, 0.8178], ["Cu", "4i", 0.0922, 0, 0.4549], ["Cu", "4i", 0.1837, 0, 0.9107], ["Cu", "4i", 0.2718, 0, 0.3638], ["Cu", "4i", 0.4536, 0, 0.2744], ["Zn", "2a", 0, 0, 0]], "relaxed_in": "r²SCAN", "starting_structure": "a calculated one from the Alexandria database"}, "ground_state": {"method": "r²SCAN", "program": "dft", "energy_above_hull_meV_per_atom": 24, "magnetic_order": "none"}, "notes_on_the_results": {"notes": ["The free electrons' plasma energy is 6.77 eV (7.0 along b, 6.8 at 4° from a and 6.4 nearly perpendicular to the ab plane). The mean ε₁ first rises through zero at 4.61 eV, but with an ε₂ of 5.5 that is too damped to count as a plasmon. The lowest zero that is sharp, or has little loss, is the plasmon at 10.67 eV.", "Up to 8 eV, the mean ε₂ of the transitions between bands has local peaks of 19 at 1.6 eV and 8.2 at 5.1 eV. It is already over 1 at 0.3 eV, the lowest energy that is looked at, so no onset is given. A clear window, in which it stays under 1 just above the plasmon, is looked for only where the plasmon lies under 5 eV.", "Between 0.5 and 5 eV, a small sphere of it in water absorbs with its most prominent peak at 4.12 eV, where its cross-section for each volume is 75 μm² per μm³ and ε is −1.8 + 5.3i for the polarisation that absorbs most. The sphere's plasmon needs ε₁ near −3.5 and a small ε₂.", "From 4.56 eV to 4.67 eV, ε₁ is negative for one polarisation and positive for another, and that is the widest of several such stretches. But to count as hyperbolic it has to be larger in size than ε₂ in both, and no such range is 0.05 eV wide. Within that stretch it comes nearest at 4.62 eV, where ε is −0.16 + 5.6i perpendicular to the bc plane and 0.17 + 5.5i along c."]}, "run_times": {"this_property": ["r²SCAN single point with independent-particle optics (11 atoms, 540 k-points, 270-point k-mesh for the optics, 155 bands, k·p interpolation between the k-points): 2.2 min on 16 vCPUs (Intel Xeon)."]}}